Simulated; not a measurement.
{"formula": "Cs4PuBr6", "space_group": "Cmce", "property": "Bader charges", "method": {"name": "r²SCAN+U (U = 1 eV on Pu), with Bader's analysis of the density", "program": "our DFT code", "known_error": "In our tests on over 100 crystals, our DFT code's and VASP's mean charges of an element differed by 0.01 e in the median, and by about 0.3 e at most, in perchlorates, where our DFT code's match a calculation with all the electrons."}, "notes": ["A Bader charge is not an oxidation state: in a salt it's usually smaller, and in an alloy it also counts how the atoms share the space.", "Our own script averages the atoms' charges, and gives any maximum of the density on a bond between two like atoms of a non-metal or metalloid to those atoms.", "The values leave out spin–orbit coupling.", "The remaining notes are on the crystal's structure and ground state.", "In our tests, r²SCAN+U put plutonium's dihalides, Pu₂Cl₅ and Pu₂Br₅ 40 to 110 meV per atom below mixtures of the metal and the trihalide. That is doubtful, since a study of the phase diagram of Pu and PuCl₃ found no lower chloride (Los Alamos report LADC-5728).", "An order of f orbitals can distort a crystal far more here than it really does.", "The ground state's two gaps alone don't show whether spin–orbit coupling has inverted the bands.", "With spin–orbit coupling a gap in r²SCAN+U is usually too narrow, unless the bands are inverted, so it needn't be nearer the real one than the gap without.", "r²SCAN+U can choose the wrong magnetic order, or give one to a crystal that really has none."], "caution": "The crystal's structure or ground state is in some doubt; see the notes after the results.", "structure": {"cell": {"a": 14.474, "b": 13.368, "c": 9.982}, "sites": [["Cs", "8e", 0.25, 0.1086, 0.25], ["Cs", "8f", 0, 0.1817, 0.6181], ["Pu", "4a", 0, 0, 0], ["Br", "8f", 0, 0.0782, 0.2863], ["Br", "16g", 0.1503, 0.1452, 0.9148]], "relaxed_in": "r²SCAN+U (U = 1 eV on Pu)", "starting_structure": "a calculated one from the Alexandria database"}, "values": {"mean_charges_e": {"Cs": 0.85, "Pu": 1.48, "Br": -0.81}, "mean_basin_volumes_Å3": {"Cs": 40.2, "Pu": 24.9, "Br": 44.7}}, "ground_state": {"method": "r²SCAN+U", "program": "our DFT code", "energy_above_hull_meV_per_atom": 0, "magnetic_order": "ferromagnetic", "kind_of_order_is_decided_in_this_method": false}, "notes_on_the_results": {"notes": ["The basins leave out 6% of the cell, where the density is under 0.001 electrons per bohr³.", "The remaining notes are on the crystal's structure and ground state.", "The crystal's relaxation moved far from the starting structure.", "The crystal's relaxation began in space group P4/mnc with 22 atoms in the primitive cell, and didn't keep that symmetry.", "The lowest calculated mixture of competing phases rests on the fitted energy of Pu, with which that metal's compounds can be off by 1 eV for each of its atoms. Alloys and other metal-rich compounds of Pu are left out in r²SCAN+U, and one of them might lower the mixture.", "The ground state's moments on plutonium are the spins alone, without the orbital moments that spin–orbit coupling brings. The real moments on plutonium, and their order, may be quite different, or they may vanish.", "The magnetic order is undecided, since the lowest states are too close to rank with confidence. The spins lie 8.3 Å or more apart and hardly couple, so they would be paramagnetic at all but the lowest temperatures.", "The gap depends on the order: in r²SCAN+U and on the same k-points, another state, with opposed spins and no net moment, has a gap that is 0.06 eV wider."]}, "run_times": {"this_property": ["Our DFT code, r²SCAN+U single point with Bader charges (22 atoms, 54 k-points, spin-polarised): 92 s on 16 vCPUs (Intel Xeon)."]}}